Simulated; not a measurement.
{"formula": "Ba2Sr3CaTe6", "space_group": "C2/m", "property": "electric field gradients and quadrupole couplings", "method": {"name": "r²SCAN+rVV10", "program": "dft", "known_error": "In our tests on 74 crystals, 83 quadrupole couplings of various elements lay typically 10% from the measured ones, and within 25% four times in five, though small ones can be far off."}, "notes": ["The gradients are for atoms at rest. Vzz is the tensor's principal value of largest size. A coupling is the size of eQVzz/h, for the isotope's tabulated quadrupole moment Q (Stone, IAEA, INDC(NDS)-0833, 2021). A site's number counts its element's sites in the structure's order.", "Spin–orbit coupling is left out, which can move the gradients at and beside Te. In our tests it moved some heavy elements' by next to nothing, and Bi's in Bi₂Se₃ by over half.", "The remaining notes are on the crystal's structure and ground state.", "The gap in r²SCAN+rVV10 is typically 20 to 30% too narrow, by our tests.", "With spin–orbit coupling a gap in r²SCAN+rVV10 is usually too narrow, so it needn't be nearer the real one than the gap without."], "caution": "Some of these results are doubtful; see the notes after them.", "values": {"sites": {"Ba": {"Vzz_1e21_V_per_m2": 0.59, "asymmetry": 0.95, "Vzz_axis": "along b", "isotope": "137Ba", "quadrupole_coupling_size_MHz": 3.37, "highest_NQR_line_MHz": 1.93}, "Sr1": {"Vzz_1e21_V_per_m2": -2.47, "asymmetry": 0.17, "isotope": "87Sr", "quadrupole_coupling_size_MHz": 18.2, "highest_NQR_line_MHz": 3.03}, "Sr2": {"Vzz_1e21_V_per_m2": 1.15, "asymmetry": 0.45, "isotope": "87Sr", "quadrupole_coupling_size_MHz": 8.45, "highest_NQR_line_MHz": 1.38}, "Ca": {"Vzz_1e21_V_per_m2": 0.196, "asymmetry": 0.47, "isotope": "43Ca", "quadrupole_coupling_size_MHz": 0.193, "highest_NQR_line_MHz": 0.041}, "Te1": {"Vzz_1e21_V_per_m2": 6.42, "asymmetry": 0.0}, "Te2": {"Vzz_1e21_V_per_m2": 1.17, "asymmetry": 0.99}, "Te3": {"Vzz_1e21_V_per_m2": -7.36, "asymmetry": 0.03}}}, "structure": {"cell": {"a": 20.764, "b": 4.764, "c": 9.545, "beta": 103.29}, "sites": [["Ba", "4i", 0.3351, 0, 0.1694], ["Sr", "2a", 0, 0, 0], ["Sr", "4i", 0.3324, 0, 0.6644], ["Ca", "2c", 0, 0, 0.5], ["Te", "4i", 0.163, 0, 0.5723], ["Te", "4i", 0.1637, 0, 0.0914], ["Te", "4i", 0.4962, 0, 0.7387]], "relaxed_in": "r²SCAN+rVV10", "starting_structure": "a calculated one from the Alexandria database"}, "ground_state": {"method": "r²SCAN+rVV10", "program": "dft", "energy_above_hull_meV_per_atom": 24, "magnetic_order": "none"}, "notes_on_the_results": {"notes": ["Where the asymmetry is near 1, Vzz's sign and axis say little."]}, "run_times": {"this_property": ["r²SCAN+rVV10 single point with electric field gradients (12 atoms, 96 k-points): 13 s on 16 vCPUs (AMD EPYC)."]}}